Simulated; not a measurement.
{"formula": "CoPd3", "space_group": "Pm-3m", "property": "magnetic ground state among collinear orders", "method": {"name": "r²SCAN", "program": "dft", "known_error": "On metals of V to Ni other than oxides and halides in our tests, it told rightly whether a magnet has a net moment or is an antiferromagnet in 82 of 96, made strong magnets' net moments 14% too large on average, and gave moments to 13 of 22 that have no magnetic order. Its competing phases and elements may have used one too. Put on one zero, their energies agreed within 0.13 meV per atom in nine of ten, but about one magnetic run in fifty ended in another state."}, "notes": ["The moments are spins alone, and a site's is that within a sphere whose radius is about 0.4 of its atom's shortest bond.", "Moments that are too large can reverse the polarisation's sign, as they do in iron.", "r²SCAN puts the magnetic metals Cr, Fe and Co too low in energy beside many of their compounds, so one that has been made can seem unstable, most of all where that element is among its competing phases.", "In our tests r²SCAN made most magnetic metals' net moments too large, a few by over half. A weak moment can be several times too large, and even a large one may not be real."], "caution": "Some of these results are doubtful; see the notes after them.", "values": {"magnetic_order": "ferromagnetic", "kind_of_order_is_decided_in_this_method": true, "net_moment_μB_per_formula_unit": 3.13, "magnetisation_T": 0.64, "site_moments_μB": {"Co": 2.28, "Pd": 0.34}, "spin_polarisation_at_fermi_level_percent": -57, "list_of_orders": [{"order": "parallel spins", "energy_meV_per_magnetic_atom": 0}, {"order": "spins opposed in 2/3 of the Co–Co pairs at 3.85 Å", "energy_meV_per_magnetic_atom": 10.6}, {"order": "parallel spins with another filling of the orbitals", "energy_meV_per_magnetic_atom": 21}, {"order": "spins opposed in 1/3 of the Co–Co pairs at 3.85 Å", "energy_meV_per_magnetic_atom": 70}, {"order": "spins opposed in all of the Co–Co pairs at 3.85 Å", "energy_meV_per_magnetic_atom": 120}]}, "measured": ["Measured on Pd3Co (phase not stated): ordered moment 2 μB (for Co, neutron diffraction).", "Measured on CoPd3 (alloy, Fm-3m): ordered moment 0.45 μB (for Pd, neutron diffuse scattering).", "Measured on CoPd3 (phase not stated): ordered moment 1.92 μB (for Co, neutron diffraction).", "Measured on CoPd3 (phase not stated): ordered moment 0.48 μB (for Pd, neutron diffraction).", "Measured on CoPd3 (alloy, Fm-3m): ordered moment 2 μB (for Co, neutron diffuse scattering).", "Measured on CoPd3 (alloy, Fm-3m): saturation moment per atom 0.85 μB (magnetic induction).", "Measured on Pd3Co (phase not stated): saturation moment per atom 0.85 μB (extrapolated to 0 K and infinite field, magnetic induction).", "Measured on CoPd3 (phase not stated): saturation moment per atom 0.84 μB."], "structure": {"cell": {"a": 3.847}, "sites": [["Co", "1a", 0, 0, 0], ["Pd", "3c", 0, 0.5, 0.5]], "relaxed_in": "r²SCAN", "starting_structure": "a calculated one from the Materials Project"}, "ground_state": {"method": "r²SCAN", "program": "dft", "energy_above_hull_meV_per_atom": 30}, "notes_on_the_results": {"notes": ["By their coarse meshes of k-points, the list's energies can be several meV off.", "The polarisation is averaged over about 0.1 eV, and is negative since it favours the minority spin.", "Another structure of this formula, one from Alexandria in space group P4/mmm, lies 25 meV per atom below the crystal.", "This is the lowest state found from seven collinear starts. The list's distances and energies, per Co, are from rougher runs with fewer k-points, on the structure relaxed from parallel spins. With the two compared states relaxed and with the full k-points, the best other state lies 23 meV per Co higher. The list leaves out further states, from +76 up."]}}